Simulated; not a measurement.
{"formula": "SrCN2", "space_group": "R-3m", "property": "an insulator's gap by self-consistent GW, with excitons in the screening", "method": {"name": "QSGW with the vertex, starting from the crystal as relaxed in r²SCAN", "program": "VASP 6.6.1; our DFT code", "as_run": ["QSGW with the vertex, by VASP on top of our DFT code's G₀W₀, on the structure that r²SCAN relaxed in our DFT code, without spin–orbit coupling or phonons. Starting from HSE06, the levels and orbitals are iterated in both G and the screening, first plainly and then with the attraction between electrons and holes in the screening."], "by_quantity": ["band gap, least direct gap: QSGW with the vertex"], "in_general": "Quasiparticle self-consistent GW, with a vertex that adds the attraction between electrons and holes to its screening, and so removes most of plain QSGW's excess. A like method missed measured gaps by 0.3 eV on average over 101 crystals (Großmann and colleagues, 2025). Spin–orbit coupling and phonons, which both narrow gaps, are left out. Our DFT code calculates the first step and VASP the further cycles. Our own scripts extrapolate the first step in plane waves and k-points, add the cycles' change, corrected for their coarse mesh, and interpolate onto denser bands.", "caveats": ["The vertex's step is from 32 k-points, with 11 filled bands and 28 empty ones. The numerical error is about ±0.25 eV, its largest part from the vertex's bands and cycles."]}, "notes": ["QSGW with the vertex, by VASP on top of our DFT code's G₀W₀, on the structure that r²SCAN relaxed in our DFT code, without spin–orbit coupling or phonons. Starting from HSE06, the levels and orbitals are iterated in both G and the screening, first plainly and then with the attraction between electrons and holes in the screening.", "The attraction between electrons and holes makes the electrons screen more strongly, and that is what narrows the gap."], "structure": {"cell": {"a": 3.973, "c": 15.095}, "sites": [["Sr", "3a", 0, 0, 0], ["C", "3b", 0, 0, 0.5], ["N", "6c", 0, 0, 0.4185]], "relaxed_in": "r²SCAN", "starting_structure": "a measured one from the Crystallography Open Database"}, "values": {"band_gap_by_QSGW_with_the_vertex_in_eV": 6.03, "least_direct_gap_by_QSGW_with_the_vertex_in_eV": 6.97}, "notes_on_the_results": {"notes": ["Band gap by QSGW with the vertex: 6.03 eV, indirect, from the zone-boundary point k = (0, 0, 1.5) to Γ. The least direct gap is 6.97 eV, at a point near k = (0.02, 0, 0.67). Here k is in the reciprocal axes of the conventional cell.", "Between the two edge states HSE06 gives a gap of 4.38 eV, one step of GW from it gives 5.85, QSGW gives 6.72 and QSGW with the vertex gives 6.03."], "on_the_method": {"uncertainty_of_the_calculation": {"band gap": "0.25 eV"}}}, "run_times": {"this_calculation": ["Our DFT code, G₀W₀@HSE06 quasiparticle energies with their ground state, 2 runs (4 atoms, 168 bands, 100 eV screening cutoff): 8 s (32 k-points) and 16 s (128 k-points) on 4 vCPUs (AMD EPYC).", "Our DFT code, G₀W₀@r²SCAN quasiparticle energies with their ground state, 4 runs (4 atoms, 2×2×2 k-mesh): from 3 s (168 bands, 100 eV screening cutoff) to 16 s (1,261 bands, 400 eV screening cutoff) on 4 vCPUs (AMD EPYC), summing to 31 s.", "Our DFT code, r²SCAN single point with band energies (4 atoms, 196 k-points, bands at 12 k-points): 4 s on 4 vCPUs (AMD EPYC)."]}}